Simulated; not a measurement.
{"formula": "Sc3BBi", "space_group": "Pm-3m", "property": "relaxed structure and formation energy", "method": {"name": "r²SCAN", "program": "dft", "known_error": "On compounds other than oxides and halides in our tests, it missed measured formation enthalpies by 0.06 eV per atom and volumes by 1.6% on average. Its competing phases and elements may have used any of our builds. Put on one zero, their energies agreed within 0.13 meV per atom in nine of ten, but about one magnetic run in fifty ended in another state."}, "notes": ["A learned potential took the relaxation's first steps, and DFT finished it. No distortion of lower symmetry was looked for, except any that an order of spins or orbitals brings, so the crystal may be unstable against one.", "The values with spin–orbit coupling rest on a further run, with no atom moved. All the others leave it out. In our tests on four compounds of Pb, formation energies lay 0.12 eV per atom below measured enthalpies on average without the coupling, and 0.03 below with it.", "The hull is built from a list of measured and predicted phases of these elements, in the same method. Most of those were relaxed by a learned potential and then loosely by DFT, which in a few left the potential's cell as it was.", "In our tests the cohesive energies of 22 transition metals missed by 0.4 eV per atom on average, and a compound carries its elements' errors in proportion.", "Without spin–orbit coupling, which lowers free atoms of Tl, Pb, Bi and Po, the cohesive energy is too high.", "The states at the Fermi level are averaged over about 0.1 eV.", "Our list of phases has no other structure of this formula, so none was compared."], "structure": {"cell": {"a": 4.675}, "sites": [["Sc", "3c", 0, 0.5, 0.5], ["B", "1b", 0.5, 0.5, 0.5], ["Bi", "1a", 0, 0, 0]], "relaxed_in": "r²SCAN", "before_relaxation": {"source": "a calculated one from the Alexandria database", "space_group": "Pm-3m", "cell": {"a": 4.691}, "sites": [["Sc", "3c", 0, 0.5, 0.5], ["B", "1b", 0.5, 0.5, 0.5], ["Bi", "1a", 0, 0, 0]]}}, "values": {"formation_energy_eV_per_atom": -0.652, "energy_above_hull_meV_per_atom": 15, "cohesive_energy_eV_per_atom": 4.76, "band_gap_eV": 0.0, "states_at_fermi_level_per_eV_per_atom": 0.56, "unenhanced_sommerfeld_coefficient_mJ_per_K2_per_mol_of_atoms": 1.31, "density_g_per_cm3": 5.77, "volume_Å3_per_atom": 20.43, "magnetic_order": "none", "formation_energy_with_spin_orbit_eV_per_atom": -0.627, "band_gap_with_spin_orbit_eV": 0.0, "states_at_fermi_level_with_spin_orbit_per_eV_per_atom": 0.56, "dimensions_of_bonding": 3, "is_polar": false, "nearest_neighbours_Å": {"Sc–B": 2.34, "Sc–Bi": 3.31}, "neighbours": {"Sc": "2 B at 2.34 Å (180° apart), 8 Sc at 3.31 Å and 4 Bi at 3.31 Å", "B": "6 Sc at 2.34 Å [BSc₆ octahedron]", "Bi": "12 Sc at 3.31 Å [cuboctahedron]"}, "lowest_mixture_of_other_formulas": [{"formula": "Sc2Bi", "space_group": "P4/nmm", "share_of_atoms": 0.6, "formation_energy_eV_per_atom": -0.66, "structure_is_by_analogy": true}, {"formula": "ScB2", "space_group": "P6/mmm", "share_of_atoms": 0.3, "formation_energy_eV_per_atom": -0.903, "structure_is_from": "the Materials Project"}, {"formula": "Sc", "share_of_atoms": 0.1}], "energy_above_that_mixture_meV_per_atom": 15}, "notes_on_the_results": {"notes": ["The formation energy is relative to hcp Sc (ferromagnetic in r²SCAN, unlike the real metal; the moments lower that metal by about 40 meV per Sc atom), α-rhombohedral B and rhombohedral Bi.", "No lower state came from starting with parallel or opposed spins."]}, "run_times": {"relaxation_and_ground_state": ["The learned potential PET-MAD, first guess at the structure, which DFT may not use (5 atoms): 11 s on 4 vCPUs (AMD EPYC).", "r²SCAN single point, 11 runs: from 4 s (5 atoms, 432 k-points, light settings) to 18 s (10 atoms, 216 k-points, spin-polarised, light settings) on 4 vCPUs (AMD EPYC), summing to 1.8 min.", "r²SCAN relaxation (5 atoms, 500 k-points, 4 steps): 9 s on 4 vCPUs (AMD EPYC).", "r²SCAN single point with band energies (5 atoms, 500 k-points, bands at 85 k-points): 8 s on 4 vCPUs (AMD EPYC).", "r²SCAN single point with density of states (5 atoms, 256 k-points, 2,048-point k-mesh for the density of states): 9 s on 4 vCPUs (AMD EPYC).", "r²SCAN+SOC single point with density of states (5 atoms, 256 k-points, 2,048-point k-mesh for the density of states): 6 s on 16 vCPUs (AMD EPYC).", "Together these used 11 vCPU-minutes."]}}